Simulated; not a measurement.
{"formula": "C13H13NO3S", "space_group": "P2_1", "property": "relaxed structure and formation energy", "method": {"name": "r²SCAN+rVV10", "program": "dft", "known_error": "On molecular and organic crystals with hydrogen in our tests, none with a Hubbard U, it put 14 formation energies 0.1 eV per atom below their measured enthalpies, and made volumes 5% too small, on average. Its competing phases and elements may have used any of our builds. Put on one zero, their energies agreed within 0.13 meV per atom in nine of ten, but about one magnetic run in fifty ended in another state."}, "notes": ["The hull is built from a list of measured and predicted phases of these elements, in the same method. Most of those were relaxed by a learned potential and then loosely by DFT, which in a few left the potential's cell as it was.", "The formation energy leaves out zero-point energy, which matters with so much hydrogen, and in our tests those of compounds rich in N–H bonds lay 0.06 to 0.19 eV per atom below their measured enthalpies.", "The cohesive energy is relative to free atoms, and not to free molecules.", "An organic compound can lie far above the hull and still keep, since its bonds change only over high barriers.", "The groups are judged by their atoms' distances, and leave out bonds to metals.", "A label such as C1 counts that element's sites, in the structure's order.", "The formation energy is relative to graphite, H₂ molecules, O₂ molecules, N₂ molecules and orthorhombic S₈.", "Our list of phases has no other structure of this formula, so none was compared.", "In a crystal of molecules, the gap in r²SCAN+rVV10 was typically 35 to 45% narrower than by G₀W₀ in our tests."], "structure": {"cell": {"a": 5.316, "b": 7.881, "c": 14.201, "beta": 94.62}, "sites": [["C", "2a", 0.0655, 0.0021, 0.2244], ["C", "2a", 0.0889, 0.853, 0.1738], ["C", "2a", 0.0742, 0.2182, 0.8133], ["C", "2a", 0.1234, 0.5184, 0.7139], ["C", "2a", 0.1685, 0.8841, 0.5284], ["C", "2a", 0.1872, 0, 0.6026], ["C", "2a", 0.2619, 0.2343, 0.7505], ["C", "2a", 0.2871, 0.3843, 0.7009], ["C", "2a", 0.3575, 0.7649, 0.5186], ["C", "2a", 0.3465, 0.1754, 0.0201], ["C", "2a", 0.3979, 0.9951, 0.6672], ["C", "2a", 0.4119, 0.376, 0.3412], ["C", "2a", 0.4332, 0.2617, 0.4157], ["H", "2a", 0.0033, 0.8877, 0.4784], ["H", "2a", 0.0387, 0.0916, 0.6104], ["H", "2a", 0.1459, 0.6368, 0.6767], ["H", "2a", 0.1917, 0.1071, 0.2145], ["H", "2a", 0.2302, 0.8398, 0.1235], ["H", "2a", 0.1795, 0.1909, 0.0588], ["H", "2a", 0.2498, 0.3757, 0.2898], ["H", "2a", 0.2852, 0.1691, 0.4227], ["H", "2a", 0.3435, 0.6742, 0.461], ["H", "2a", 0.3815, 0.2931, 0.9828], ["H", "2a", 0.4358, 0.3948, 0.6531], ["H", "2a", 0.4655, 0.0062, 0.9207], ["H", "2a", 0.4899, 0.6482, 0.9308], ["O", "2a", 0.0697, 0.885, 0.8242], ["O", "2a", 0.1559, 0.5556, 0.0615], ["O", "2a", 0.4329, 0.1044, 0.7429], ["N", "2a", 0.3091, 0.031, 0.9555], ["S", "2a", 0.0568, 0.0328, 0.883]], "relaxed_in": "r²SCAN+rVV10", "before_relaxation": {"source": "a measured one from the Crystallography Open Database", "space_group": "P2_1", "cell": {"a": 5.38, "b": 7.996, "c": 14.446, "beta": 95.23}, "sites": [["C", "2a", 0.0479, 0, 0.2224], ["C", "2a", 0.0715, 0.8524, 0.1735], ["C", "2a", 0.0851, 0.2166, 0.8135], ["C", "2a", 0.1366, 0.5146, 0.7163], ["C", "2a", 0.1702, 0.8896, 0.529], ["C", "2a", 0.1886, 0.0029, 0.6029], ["C", "2a", 0.2691, 0.2326, 0.751], ["C", "2a", 0.2937, 0.3804, 0.7025], ["C", "2a", 0.3555, 0.7723, 0.5197], ["C", "2a", 0.3562, 0.1697, 0.0182], ["C", "2a", 0.3989, 0.996, 0.667], ["C", "2a", 0.4142, 0.3789, 0.3416], ["C", "2a", 0.4365, 0.2677, 0.4155], ["H", "2a", 0.0288, 0.8931, 0.4845], ["H", "2a", 0.0608, 0.0829, 0.6095], ["H", "2a", 0.1551, 0.6165, 0.6839], ["H", "2a", 0.1572, 0.091, 0.2142], ["H", "2a", 0.1951, 0.8436, 0.1308], ["H", "2a", 0.2085, 0.1827, 0.0525], ["H", "2a", 0.2725, 0.3751, 0.2973], ["H", "2a", 0.3088, 0.1877, 0.422], ["H", "2a", 0.3409, 0.6954, 0.4694], ["H", "2a", 0.3841, 0.273, 0.9841], ["H", "2a", 0.4174, 0.39, 0.6599], ["H", "2a", 0.4508, 0.0116, 0.9229], ["H", "2a", 0.4978, 0.6464, 0.9381], ["O", "2a", 0.0746, 0.8902, 0.8224], ["O", "2a", 0.1415, 0.5564, 0.0645], ["O", "2a", 0.4366, 0.1026, 0.7428], ["N", "2a", 0.3168, 0.0301, 0.9521], ["S", "2a", 0.0664, 0.0342, 0.8811]]}}, "values": {"formation_energy_eV_per_atom": -0.176, "energy_above_hull_meV_per_atom": 233, "cohesive_energy_eV_per_atom": 4.92, "band_gap_eV": 3.78, "gap_is_direct": false, "least_direct_gap_eV": 3.8, "density_g_per_cm3": 1.47, "volume_Å3_per_atom": 9.57, "magnetic_order": "none", "covalent_groups_of_non_metals_per_formula_unit": {"C13H13NO3S": 1}, "dimensions_of_bonding": 0, "is_polar": true, "nearest_neighbours_Å": {"H–N": 1.02, "C–H": 1.08, "C–O": 1.38, "C–C": 1.39, "O–S": 1.44}, "neighbours": {"C1, C2, C4, C5, C6, C8, C9, C12 and C13": "1 H at 1.08 Å and 2 C at 1.39 Å (C–C–C 119 to 121°)", "C3": "2 C at 1.39 and 1.40 Å (120° apart) and 1 S at 1.77 Å", "C7 and C11": "1 O at 1.38 Å and 2 C at 1.39 to 1.40 Å", "C10": "3 H at 1.09 Å and 1 N at 1.47 Å", "H1, H2, H3, H4, H5, H6, H7, H8, H9, H10, H11 and H13": "1 C at 1.08 to 1.09 Å", "H12": "1 N at 1.02 Å, facing 1 O at 2.05 Å (N–H···O 137°)", "O1 and O2": "1 S at 1.44 Å", "O3": "2 C at 1.38 Å (118° apart)", "N": "1 H at 1.02 Å, 1 C at 1.47 Å and 1 S at 1.62 Å (C–N–S 117°)", "S": "2 O at 1.44 Å (120° apart), 1 N at 1.62 Å and 1 C at 1.77 Å"}, "lowest_mixture_of_other_formulas": [{"formula": "C", "share_of_atoms": 0.395}, {"formula": "H2O", "space_group": "R-3", "share_of_atoms": 0.29, "formation_energy_eV_per_atom": -1.067, "structure_is_from": "the Materials Project"}, {"formula": "(NH4)2S", "space_group": "Fm-3m", "share_of_atoms": 0.133, "formation_energy_eV_per_atom": -0.377, "structure_is_from": "OQMD"}, {"formula": "CH4", "space_group": "I-43m", "share_of_atoms": 0.121, "formation_energy_eV_per_atom": -0.258, "structure_is_from": "the Materials Project"}, {"formula": "(NH4)2S5", "space_group": "P2_1/c", "share_of_atoms": 0.06, "formation_energy_eV_per_atom": -0.3, "structure_is_from": "the Materials Project"}], "energy_above_that_mixture_meV_per_atom": 233}, "measured": ["Measured at 120 K: a = 5.380 Å, b = 7.996 Å, c = 14.446 Å and β = 95.23° (Glidewell et al., Acta Crystallographica C, 2004; COD 2014067). The relaxed volume is 4.2% smaller. In the measured cell, the relaxed fractional coordinates put every atom but H within 0.10 Å of its measured place, and every H within 0.23 Å. A measured place of H is often rough, above all where it was found with X-rays, which hardly see H and put it too near the atom that it is bonded to."], "notes_on_the_results": {"notes": ["DFT reaches this structure both by itself and after a learned potential has taken the relaxation's first steps. No distortion of lower symmetry was looked for, except any that an order of spins or orbitals brings, so the crystal may be unstable against one.", "The strongest bonds, judged by their lengths, form separate C₁₃H₁₃O₃NS groups, and the shortest contact between those is H–O at 2.05 Å. Between atoms other than H it is O–N at 2.88 Å.", "No moments survive from a start with parallel spins.", "The band gap is indirect, from the zone-boundary point k = (0, 0, 0.5) to a point near k = (0.5, 0.25, −0.5). The least direct gap lies at the zone-boundary point k = (0, 0, 0.5). Here k is in the reciprocal axes of the conventional cell."]}, "run_times": {"relaxation_and_ground_state": ["The learned potential PET-MAD, first guess at the structure, which DFT may not use (62 atoms): 43 s on 4 vCPUs (AMD EPYC).", "r²SCAN+rVV10 single point, 2 runs (62 atoms, spin-polarised): 22 s (16 k-points) and 29 s (20 k-points) on 16 vCPUs (Intel Xeon).", "r²SCAN+rVV10 relaxation, 4 runs (62 atoms): from 28 s (72 k-points, 2 steps) to 57 s (16 k-points, 14 steps) on 16 vCPUs (Intel Xeon), summing to 2.9 min.", "r²SCAN+rVV10 single point with band energies, 2 runs (62 atoms, 20 k-points): 39 s (bands at 20 k-points) and 73 s (bands at 56 k-points) on 16 vCPUs (Intel Xeon).", "Together these used 92 vCPU-minutes."]}}